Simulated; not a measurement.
{"material": "amorphous Si₆₈N₂₄O₈ at 2.502 g/cm³", "nominal_atomic_percent": {"N": 24.0, "O": 8.0, "Si": 68.0}, "how_its_cells_were_made": "Learned potentials (NEPs) cooled 6 melts of about 100 atoms (starting temperature 3100 to 3900 K) at 5.4 to 27 K/ps, at the stated density. Of several coolings of each, the amorphous one of lowest energy was annealed by the learned potential PET-MAD. The amorphous ones were 6 from NEP89. VASP, in r²SCAN+rVV10 without spin, then relaxed each glass's atoms at 0 K. Springs hindered gas molecules from forming while it was hot. The density is an input. So fast a quench leaves far more dangling bonds than a real film has, and the composition may really crystallise or unmix.", "cell": "Number 5 of 6. One cell's values scatter about the glass's.", "atoms_in_the_cell": {"N": 24, "O": 8, "Si": 68}, "structure": {"method": "A learned potential's quench, last relaxed in r²SCAN+rVV10 by our DFT code.", "cubic_cell_side_angstrom": 11.636, "positions_angstrom": {"N": [[2.62, 4.94, 0.71], [5.82, 8.17, 0.64], [3.7, 4.36, 4.72], [8.3, 4.97, 8.09], [5.56, 5.11, 8.69], [5.06, 6.05, 2.33], [9.59, 7.64, 7.92], [4.39, 7.03, 5.15], [1.21, 5.38, 7.64], [9.81, 4.14, 0.07], [7.34, 2.09, 8.34], [1.45, 6.76, 10.23], [6.54, 10.65, 2.06], [9.05, 8.03, 5.19], [7.71, 6.22, 0.45], [6.23, 5.06, 5.98], [4.59, 3.24, 2.18], [7.36, 3.88, 10.43], [0.78, 4.1, 10.32], [5.28, 5.21, 0.03], [6.92, 7.34, 7.47], [11.56, 7.21, 6.11], [10.66, 5.59, 9.4], [9.92, 2.92, 9.27]], "O": [[11.19, 7.57, 3.51], [3.05, 7.73, 3.09], [10.4, 8.51, 1.27], [2.91, 7.71, 0.49], [3.9, 9.82, 1.71], [1.2, 9.06, 1.97], [0.61, 6.62, 1.23], [5.57, 8.5, 3.27]], "Si": [[5.65, 4.32, 10.24], [6.77, 5.59, 7.55], [9.3, 9.02, 0.18], [10.43, 6.99, 4.84], [9.92, 11.16, 2.84], [0.51, 0.09, 1.83], [9.97, 11.24, 8.13], [7.0, 0.86, 9.63], [3.56, 7.59, 8.17], [2.38, 11.4, 7.59], [1.85, 0.02, 3.93], [9.67, 1.23, 4.44], [6.61, 3.52, 5.25], [10.46, 4.63, 4.86], [10.69, 4.12, 10.27], [0.74, 5.53, 9.29], [8.22, 7.33, 10.79], [5.21, 1.08, 11.15], [10.97, 1.55, 8.94], [4.55, 5.45, 5.8], [0.52, 0.05, 10.91], [9.76, 2.49, 0.78], [1.96, 4.57, 4.79], [8.12, 4.55, 0.22], [5.5, 9.32, 1.87], [7.68, 0.26, 5.21], [3.3, 2.8, 7.97], [1.92, 3.53, 11.52], [8.66, 3.34, 4.17], [8.35, 8.16, 6.83], [11.2, 10.21, 6.43], [5.82, 10.71, 8.27], [3.83, 2.71, 10.26], [4.26, 4.78, 1.37], [3.9, 5.21, 8.04], [1.09, 1.87, 7.38], [4.06, 0.8, 4.47], [7.95, 10.47, 7.08], [0.02, 7.9, 2.01], [6.08, 0.25, 3.28], [0.41, 2.39, 1.49], [5.77, 8.28, 8.48], [2.76, 8.66, 1.8], [1.55, 8.22, 9.2], [6.26, 8.8, 10.67], [9.46, 9.78, 4.86], [0.42, 3.42, 3.6], [0.33, 1.48, 5.06], [6.61, 1.79, 6.77], [4.57, 7.23, 3.48], [1.42, 6.42, 6.19], [3.12, 7.97, 5.98], [2.23, 10.42, 9.79], [5.82, 2.03, 1.68], [4.6, 3.07, 3.96], [7.88, 3.12, 1.98], [4.46, 0.82, 6.89], [8.14, 10.77, 1.28], [11.22, 8.18, 7.52], [8.77, 0.65, 11.21], [8.25, 3.43, 8.97], [1.87, 10.05, 5.7], [1.9, 6.45, 0.23], [10.2, 10.58, 10.36], [9.21, 6.29, 8.9], [4.63, 10.58, 10.34], [0.56, 4.04, 6.61], [6.05, 6.49, 0.92]]}}, "density": {"method": "It's an input.", "g_per_cm3": 2.5}, "pressure": {"method": "The static pressure at that density, in r²SCAN+rVV10 by our DFT code.", "known_error": "It was within 1.5 GPa of VASP's in 19 films. It depends on the quench, and isn't a prediction of a deposited film's stress.", "gpa": -0.8}, "thermal_conductivity": {"method": "Calculated by the harmonic theory of Allen and Feldman, in r²SCAN+rVV10 without spin, by our plane-wave PAW DFT code. That relaxed the cell's atoms again at its volume, to 0.003 eV/Å, and found its force constants by perturbation theory, at 500 eV and the k-point (¼, ¼, ¼). They were interpolated to 4×4×4 wavevectors. The long-ranged forces of the Born charges are left out in this cell, where the filled and empty levels at that k-point, which may be a defect's, lie within 0.5 eV, and the levels there are smeared by 0.05 eV. A mode's diffusivity sums its couplings to the others by the heat flux, and we gave that sum's delta function a Gaussian's standard deviation of 1.3 meV, which is four spacings of the lower half of the modes. The modes have Bose–Einstein statistics, and the structure is frozen at every temperature. Anharmonicity, the long free paths of sound waves, any electrons' heat and a film's interfaces are left out.", "known_error": "It failed its check, and can read far too low. For 17 films of silicon nitride, silicon and carbon at room temperature, it gave a median 0.7 of the measured value, and 0.4 to 1.0 for eight in ten. It told them apart no better than one constant does. Hydrogenated silicon came out at a third of the measured value, and a bulk diamond-like carbon at under a tenth. Three carbon films read 0.8 to 1.5 at room temperature, and 0.4 to 0.9 at 100 K.", "cautions": ["Some of these results are doubtful; see the notes after them."], "at_300_k_w_per_m_k": 0.763, "along_x_y_and_z_at_300_k_w_per_m_k": [0.829, 0.684, 0.775], "by_temperature_w_per_m_k": {"100 K": 0.405, "150 K": 0.564, "200 K": 0.662, "250 K": 0.723, "300 K": 0.763, "400 K": 0.809, "500 K": 0.833, "600 K": 0.847}, "notes_on_the_results": {"cautions": ["In this cell, halving or doubling the Gaussian changes the value at 100 K by 11%."]}}, "run_times": ["r²SCAN+rVV10 relaxation, perturbation theory and Allen–Feldman sums in our DFT code (100 atoms): 702 s on 16 vCPUs (AMD EPYC)."]}